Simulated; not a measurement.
{"material": "P4/mmm CoPt(101) on P6₃/mmc Ru(0001)", "family": "joints between two conductors", "design": {"substrate": "Ru", "film": "CoPt", "fit": 1}, "method": "One abrupt interface between two stoichiometric slabs in vacuum, at 0 K, with the film strained to the substrate. Indices are on the axes of each space group's standard setting. Each crystal was relaxed beforehand in r²SCAN+rVV10 in VASP. The learned potential PET-MAD ranked its faces and endings, and with D3 chose the arrangement, and but for magnetic metals and some other magnets set the film's thinning and inner displacements and each slab's far face, which DFT holds as they are. r²SCAN+rVV10 in our DFT code (PAW, 480 eV, dipole correction) relaxed up to 6 Å on each side of the interface, and the same atoms of each slab alone, for up to three pairs of endings. The values are those of the pair with the highest work of separation less the cost of its two cuts, which is the potential's less what the bare slabs gain in DFT.", "check_against_measurements": {"summary": "The works were compared with published values for 30 pairs. The 6 pairs of solid elements, whose values rest on estimated surface energies, were 0.27 J/m² off (root mean square), but the 24 of a metal on a carbide, nitride or boride, mostly measured as liquid drops and then raised by 28% (the median by which the solid metals' calculated surface energies exceed their liquids' measured surface tensions), were 1.3 J/m² too high on average, and their differences hardly beat predicting none (1.15 against 1.26 J/m²). The work functions of 41 faces, nearly all of elements, were 0.31 eV off, and 0.11 eV too low on average. Works between other compounds, and the distance, are unchecked. About a fifth of the library was added after this comparison: most of its magnets, ordered alloys and semimetals, every crystal of over 24 atoms, and those with Pr, Nd or a noble gas.", "properties": {"work of separation": {"bar": "missed, with an error in a change of 1.18 J/m², against a bar of 0.45 and 1.44 for predicting no change", "least_change_taken_as_resolved": "1.45 J/m²"}, "contact potential": {"bar": "missed, with an error in a change of 0.41 eV, against a bar of 0.30 and 0.82 for predicting no change", "least_change_taken_as_resolved": "0.45 eV"}}}, "warnings": ["Nothing tests how far the two crystals would react in time, or whether this interface could be grown. Other faces, endings or oxygen contents can give very different values."], "substrate": {"formula": "Ru", "space_group": "P6_3/mmc", "lattice_lengths_A": [2.699, 2.699, 4.267], "face": "(0001)", "cells_in_the_ending": 1, "outer_planes_before_relaxing": "Ru, Ru at 2.1 Å", "bare_work_function_eV": 5.13}, "film": {"formula": "CoPt", "space_group": "P4/mmm", "lattice_lengths_A": [2.672, 2.672, 3.711], "face": "(101)", "cells_in_the_ending": 1, "outer_planes_before_relaxing": "CoPt, CoPt at 2.2 Å", "on_the_relaxed_bare_face": "each element's outermost atom lies at a depth of 0.0 Å for Pt and 0.1 Å for Co", "note": "The lattice lengths are the unstrained crystal's, and the bare levels the strained film's.", "bare_work_function_eV": 5.07}, "fit": "1 cell of CoPt(101) on 2 of Ru(0001), with [010] along [11-20], in 12.6 Å² and 24 atoms; the film is strained by +2.2% and +1.0% in the plane and −1.8% along its normal", "values": {"work_of_separation_J_per_m2": 5.0, "shortest_distance_across_A": 2.63, "contact_potential_eV": -0.06}, "standard_errors": {}, "definitions": {"work_of_separation_J_per_m2": "The energy to part the interface into two relaxed slabs, with the film still strained.", "shortest_distance_across_A": "The shortest distance between an atom of the substrate and one of the film.", "contact_potential_eV": "The film's work function less the substrate's, on the bare faces that join."}, "search": ["the learned potential PET-MAD, with D3's dispersion, relaxed 32 placings, and has a work of separation of 5.53 J/m² for this one", "Ru ends, before relaxing and in one cell of its face, in Ru, Ru at 2.1 Å", "CoPt ends, before relaxing and in one cell of its face, in CoPt, CoPt at 2.2 Å", "CoPt's (101) is (111) on the fcc-like axes that are often used for it", "the potential has no spin, and was given Ni in place of Co", "in the search, ferromagnetic CoPt kept its bulk's structure throughout"], "other_endings": [], "bonding": "shortest distance across 2.63 Å (Co–Ru, the film's atom first); contacts within 1.17 times their covalent radii and 0.7 Å of both atoms' shortest: Co–Ru 23.8 per nm² at 2.63–2.64 Å, Pt–Ru 23.8 per nm² at 2.67–2.70 Å", "structure": {"cell_A": [[2.699, 0.0, 0.0], [0.0, 4.675, 0.0], [0.0, 0.0, 38.4]], "symbols": "Ru Ru Ru Ru Ru Ru Ru Ru Ru Ru Ru Ru Co Pt Co Pt Co Pt Co Pt Co Pt Co Pt", "substrate_atoms": 12, "positions_from_the_learned_potential_A": [[0.0, 1.56, 7.53], [1.35, 0.78, 9.58], [2.7, 1.56, 11.74], [1.35, 0.78, 13.86], [2.7, 1.56, 15.99], [1.35, 0.75, 18.07], [1.35, 3.89, 7.53], [0.0, 3.12, 9.58], [1.35, 3.89, 11.74], [2.7, 3.12, 13.85], [1.35, 3.89, 15.99], [0.0, 3.14, 18.09], [1.35, 0.58, 30.87], [2.7, 2.92, 30.87], [1.35, 2.18, 28.74], [2.7, 4.52, 28.74], [1.35, 3.78, 26.61], [2.7, 1.44, 26.61], [1.35, 0.7, 24.48], [2.7, 3.03, 24.48], [1.35, 2.29, 22.35], [2.7, 4.63, 22.35], [1.35, 3.89, 20.22], [2.7, 1.55, 20.22]], "relaxed_positions_A": [[0.0, 1.56, 7.53], [1.35, 0.78, 9.58], [2.7, 1.56, 11.74], [1.35, 0.77, 13.88], [2.7, 1.55, 16.01], [1.35, 0.75, 18.07], [1.35, 3.89, 7.53], [0.0, 3.12, 9.58], [1.35, 3.89, 11.74], [2.7, 3.1, 13.88], [1.35, 3.89, 16.0], [-0.0, 3.13, 18.08], [1.35, 0.59, 30.91], [2.7, 2.93, 30.91], [1.35, 2.19, 28.78], [2.7, 4.53, 28.78], [1.35, 3.78, 26.65], [2.7, 1.45, 26.65], [1.35, 0.69, 24.51], [2.7, 3.03, 24.52], [1.35, 2.28, 22.4], [2.7, 4.62, 22.37], [1.35, 3.89, 20.21], [2.7, 1.59, 20.26]], "largest_force_eV_per_A": 0.042}, "run_times": ["structure search with the learned potential PET-MAD and D3 (24 atoms): 66 s on 16 vCPUs (AMD EPYC).", "r²SCAN+rVV10 relaxation of a slab in our DFT code, 2 runs (12 to 24 atoms): 23 to 177 s each on 16 vCPUs (AMD EPYC, Intel Xeon).", "r²SCAN+rVV10 single point of a slab in our DFT code, 3 runs (12 to 24 atoms): 11 to 154 s each on 16 vCPUs (AMD EPYC, Intel Xeon).", "r²SCAN+rVV10 relaxation of a slab in our DFT code (12 atoms): 45 s on 16 vCPUs (AMD EPYC)."]}